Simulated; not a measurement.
{"formula": "Sn3As2Se6", "space_group": "P-3", "property": "band gap", "method": {"name": "HSE06, without phonons or spin–orbit coupling, but for the values that name the coupling", "program": "dft", "known_error": "In our tests on 27 semiconductors to which it gave under 1 eV, HSE06 missed the measured gap by 0.2 eV on average."}, "notes": ["HSE06's band edges were sought on its k-mesh, at points where the ground state's bands lie at or near their edges, and where its own levels pointed to a narrower gap. So a place that symmetry doesn't fix is usually taken from those bands, and is only rough.", "The change that spin–orbit coupling makes to the gap is from HSE06 made self-consistent with it.", "Coordinates of k are in the reciprocal axes of the conventional cell."], "caution": "The crystal's structure or ground state is in some doubt; see the notes after the results.", "structure": {"cell": {"a": 7.239, "c": 6.734}, "sites": [["Sn", "1a", 0, 0, 0], ["Sn", "2d", "1/3", "2/3", 0.4074], ["As", "2d", "1/3", "2/3", 0.9157], ["Se", "6g", 0.0805, 0.355, 0.7299]], "relaxed_in": "r²SCAN+rVV10", "starting_structure": "a calculated one from the Alexandria database"}, "values": {"band_gap_eV": 0.23, "gap_type": "indirect", "valence_top_at": "Γ", "conduction_bottom_at": "near k = (0.22, −0.04, 0.3)", "least_direct_gap_eV": 0.7, "least_direct_gap_at": "Γ", "band_gap_with_spin_orbit_eV": 0.21, "least_direct_gap_with_spin_orbit_eV": 0.67}, "ground_state": {"method": "r²SCAN+rVV10", "program": "dft", "energy_above_hull_meV_per_atom": 128, "band_gap_eV": 0.0, "band_gap_with_spin_orbit_eV": 0.0, "magnetic_order": "none"}, "notes_on_the_results": {"notes": ["The remaining notes are on the crystal's structure and ground state.", "The ground state's bands, in r²SCAN+rVV10, touch or overlap only slightly, and that functional can close a real gap."]}, "run_times": {"this_property": ["HSE06 single point with band energies, 6 runs (11 atoms): from 25 s (3×3×3 k-mesh, bands at 4 k-points) to 45 s (4×4×4 k-mesh, bands at 3 k-points) on 16 vCPUs (AMD EPYC), summing to 3.3 min.", "HSE06+SOC single point with band energies, 2 runs (11 atoms, 36 k-points): 95 s (bands at 1 k-point) and 2.1 min (bands at 4 k-points) on 32 vCPUs (AMD EPYC).", "Together these used 2.8 vCPU-hours."]}}